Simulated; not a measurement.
{"formula": "GaCrGeO6", "space_group": "P4_2nm", "property": "lattice thermal conductivity", "of": {"temperature_K": 600}, "method": {"name": "the phonons' Boltzmann equation with three-phonon, four-phonon and isotope scattering but none by electrons or spins, and wave-like tunnelling between branches, on forces from r²SCAN+U", "program": "The DFT code, phono3py 4.13 and FourPhonon 1.3, with our own scripts for the force constants", "known_error": "In our test of r²SCAN near 300 K on 7 crystals with such strongly damped phonons, it was typically a factor of 1.4 from the measured value, and mostly too low. None of those was a metal or a magnet, or held hydrogen."}, "notes": ["The crystal is taken as perfectly ordered, and any mixing of its elements on one kind of site, as in a solid solution, would usually lower the conductivity, and greatly if their masses differ widely.", "The conductivity is a mean over directions, for the perfect lattice as it is at 0 K, whether or not that survives to this temperature.", "The force constants were fitted to the forces in 78 randomly displaced supercells, without the long-range forces of Born charges, which need a gap.", "The forces are those of the ferromagnetic state that was calculated, at 0 K. Heat that the spins carry is left out, and so is their scattering of phonons. That scattering would lower the lattice's part, above all where the spins are disordered.", "The strongest bonds set the cubic forces' share, which says little of a loosely held atom.", "The carriers' medians are weighted by the heat that each mode carries, and that of the free path needn't be the product of the other two. These medians follow whichever modes still carry the heat, so more scattering can raise them.", "Branches are counted from the lowest at each wavevector.", "The phonons' mesh has 405 wavevectors, and a listed mode's share of the heat is that of all its equivalent wavevectors together. The modes nearest Γ also stand for the longer waves that the mesh misses, so their shares, and those of the lowest frequencies, depend on the mesh.", "Tunnelling between branches is in the conductivity, and is left out of the shares of the heat and of the medians.", "The heat capacity and the diffusivity too are the vibrations' alone.", "The supercells' electrons are smeared by 0.2 eV, which weakens any anomaly that comes from the Fermi surface.", "Wavevectors q are in the reciprocal axes of the conventional cell.", "The remaining notes are on the crystal's structure and ground state.", "r²SCAN+U can choose the wrong magnetic order, or give one to a crystal that really has none."], "caution": "Some of these results are doubtful; see the notes after them.", "values": {"conductivity_W_per_m_K": 5.4, "conductivity_by_axis_W_per_m_K": {"a": 4.9, "b": 4.9, "c": 6.3}, "isotopically_pure_conductivity_W_per_m_K": 5.4, "conductivity_in_100_nm_grains_W_per_m_K": 4.5, "conductivity_by_axis_within_one_100_nm_grain_W_per_m_K": {"a": 4.3, "b": 4.3, "c": 5.0}, "frequency_below_which_heat_is_carried_in_100_nm_grains_cm-1": {"50%": 121, "90%": 297}, "percent_of_heat_by_the_lowest_three_branches_in_100_nm_grains": 55, "lattice_thermal_diffusivity_mm2_per_s": 1.3, "isochoric_heat_capacity_MJ_per_m3_K": 3.98, "heat_carriers": {"median_free_path_nm": 11, "median_speed_km_per_s": 4.3, "median_lifetime_ps": 2.0, "percent_of_heat_capacity_that_carries_half_the_heat": 0.79}, "frequency_below_which_heat_is_carried_cm-1": {"50%": 104, "90%": 269}, "percent_of_heat_by_frequency_cm-1": {"0 to 50": 14, "50 to 100": 34, "100 to 150": 19, "150 to 200": 13, "200 to 250": 7, "250 to 300": 4, "300 to 350": 2, "350 to 400": 2, "over 400": 4}, "percent_of_heat_by_branch": {"1": 21, "2": 20, "3": 21, "4": 5, "5": 5, "6": 1, "7 to 54": 26}, "modes_that_carry_the_most_heat": [{"branch": 3, "at": "q = (0, 0, 1/5)", "equivalent_wavevectors": 2, "frequency_cm-1": 70, "speed_km_per_s": 9.1, "lifetime_ps": 15, "percent_of_heat": 5.8}, {"branch": 3, "at": "q = (1/9, 0, 1/5)", "equivalent_wavevectors": 8, "frequency_cm-1": 94, "speed_km_per_s": 8.1, "lifetime_ps": 5.0, "percent_of_heat": 5.6}, {"branch": 1, "at": "q = (1/9, 0, 0)", "equivalent_wavevectors": 4, "frequency_cm-1": 40, "speed_km_per_s": 4.6, "lifetime_ps": 21, "percent_of_heat": 4.8}, {"branch": 3, "at": "q = (1/9, 0, 0)", "equivalent_wavevectors": 4, "frequency_cm-1": 60, "speed_km_per_s": 6.9, "lifetime_ps": 6.5, "percent_of_heat": 3.2}, {"branch": 2, "at": "q = (1/9, 0, 1/5)", "equivalent_wavevectors": 8, "frequency_cm-1": 62, "speed_km_per_s": 5.4, "lifetime_ps": 5.1, "percent_of_heat": 2.6}, {"branch": 1, "at": "q = (1/9, 0, 1/5)", "equivalent_wavevectors": 8, "frequency_cm-1": 48, "speed_km_per_s": 4.1, "lifetime_ps": 7.9, "percent_of_heat": 2.3}, {"branch": 2, "at": "q = (0, 0, 1/5)", "equivalent_wavevectors": 2, "frequency_cm-1": 36, "speed_km_per_s": 4.5, "lifetime_ps": 23, "percent_of_heat": 2.2}, {"branch": 1, "at": "q = (0, 0, 1/5)", "equivalent_wavevectors": 2, "frequency_cm-1": 36, "speed_km_per_s": 4.5, "lifetime_ps": 23, "percent_of_heat": 2.2}], "heat_capacity_weighted_anharmonic_linewidth_percent_of_frequency": 4.9, "cubic_forces_at_classical_thermal_displacements_percent_of_harmonic": 20, "four_phonon_percent_of_heat_carrying_phonons_scattering": 9, "tunnelling_percent_of_conductivity": 19}, "structure": {"cell": {"a": 4.425, "c": 8.733}, "sites": [["Ga", "2a", 0, 0, 0], ["Cr", "2a", 0, 0, 0.3337], ["Ge", "2a", 0, 0, 0.667], ["O", "4c", 0.1889, 0.1889, 0.4978], ["O", "4c", 0.1996, 0.1996, 0.1717], ["O", "4c", 0.2031, 0.2031, 0.8274]], "relaxed_in": "r²SCAN+U (U = 1 eV on Cr)", "starting_structure": "a calculated one from the Alexandria database"}, "ground_state": {"method": "r²SCAN+U", "program": "dft", "energy_above_hull_meV_per_atom": 91, "magnetic_order": "ferromagnetic", "kind_of_order_is_decided_in_this_method": false}, "notes_on_the_results": {"notes": ["In r²SCAN+U the crystal has no gap, or one of under 0.1 eV. Heat that electrons carry, which is most of a good metal's, is left out, and so is their scattering of phonons. In our test, InAs, InSb and black phosphorus, whose calculated gaps are under 0.1 eV, came within 13% of their measured conductivities. Cu, TiC and θ-TaN came within 15% of the lattice's part in published calculations that have that scattering, but W was 4 times as high. Al was about 2 to 3.5 times as high as published even without it. TiN, HfN, TaC and NbC, which were checked for their high values, were 4 to 9 times as high as published lattice parts.", "The conductivity would be 8% higher without four-phonon scattering, and 1% higher in the relaxation-time approximation.", "Our own correction for the longest sound waves, which phono3py's mesh samples poorly, gives 12% of the conductivity.", "The grains' walls are taken to scatter every phonon. The conductivity in grains includes 1.0 W/(m K) of tunnelling, which was calculated again with the walls' scattering added to the modes' widths. The values by axis within one grain include tunnelling.", "Tunnelling isn't calculated again for the mean values without four-phonon scattering and with one isotope of each element, but is held at 1.0 W/(m K).", "By the fitted force constants, the lowest optical mode at Γ is 125 cm⁻¹, moving the atoms mostly perpendicular to c, with 41% of its kinetic energy on Cr, 27% on Ga and 26% on Ge; and the lowest mode of the waves that double the cell, at M, is 77 cm⁻¹, moving the atoms mostly perpendicular to c, with 35% of its kinetic energy on Ga, 30% on Ge and 27% on Cr. A mode can be low because its atoms are heavy, so these shares needn't show which atom is held most loosely.", "At 600 K its phonons are strongly damped. Heat then also shifts their frequencies, which is left out, and can change the value by a third or more.", "A separate calculation of its harmonic spectrum, by frozen waves, found no imaginary mode at its own wavevectors.", "The remaining notes are on the crystal's structure and ground state.", "The magnetic order is undecided, since the lowest states are too close to rank with confidence.", "The crystal comes out as a metal with its U, which suits insulators: a U favours moments, and an order of charges or orbitals that would open a gap can be missed."]}, "run_times": {"this_property": ["Drawing of randomly displaced supercells: 3 s on 4 vCPUs (AMD EPYC).", "r²SCAN+U single point, 82 runs (spin-polarised): from 47 s (54 atoms, 36 k-points) to 5.3 min (90 atoms, 4×4×4 k-mesh) on 16 vCPUs, summing to 2.6 h.", "phono3py and FourPhonon, phonon Boltzmann transport with three-phonon scattering and randomly sampled four-phonon processes, after a fit of force constants to given forces (18 atoms, 405 three-phonon q-points): 3.2 min on 16 vCPUs (AMD EPYC).", "Together these used 43 vCPU-hours."]}}